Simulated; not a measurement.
{"formula": "CsBaVS4", "space_group": "Pnma", "property": "phonon spectrum", "method": {"name": "harmonic phonons by finite displacements in r²SCAN+rVV10", "program": "The DFT code for the forces and phonopy 4.13 for the interpolation, with our own scripts for the force constants and sums", "known_error": "In our tests of r²SCAN on insulators without moments, the highest optical frequency at Γ, without any longitudinal shift, was typically 1.3% from the measured one (91 crystals) and the entropy at 298 K 1.2% (62), with nine in ten within about 6 and 4%, but one soft polar mode was 30% too low."}, "notes": ["The force constants are from frozen waves at 8 distinct wavevectors, on a superlattice that is at least 13 Å across.", "The LO–TO splitting is from Born charges and ε∞ found by perturbation theory with r²SCAN.", "The optical frequencies at Γ are without the shift of the longitudinal modes.", "The sums over the modes are given whether or not the crystal survives to each temperature, and leave out anharmonicity and thermal expansion.", "An instability between the calculated wavevectors could be missed, as could a weak one to a uniform strain.", "The Debye temperature is that of a Debye spectrum with the same mean frequency, and can lie far from the usual one, which rests on the sound waves.", "The dispersion's lines are in the reciprocal axes of the conventional cell, and run from Γ up to the wave that doubles the primitive cell. A point with * is interpolated, which is least sure for the lowest branches, and can make a real mode imaginary. At ζ = 0 the longitudinal modes have their shift for that direction.", "Wavevectors q are in the reciprocal axes of the conventional cell.", "The remaining notes are on the crystal's structure and ground state.", "The gap in r²SCAN+rVV10 is typically 20 to 30% too narrow, by our tests."], "structure": {"cell": {"a": 11.838, "b": 6.819, "c": 10.017}, "sites": [["Cs", "4c", 0.0657, 0.25, 0.1313], ["Ba", "4c", 0.1524, 0.25, 0.5941], ["V", "4c", 0.3289, 0.25, 0.8802], ["S", "4c", 0.4203, 0.25, 0.0647], ["S", "4c", 0.4395, 0.25, 0.7103], ["S", "8d", 0.2226, -0.0021, 0.8662]], "relaxed_in": "r²SCAN+rVV10", "starting_structure": "a calculated one from the Materials Project"}, "values": {"has_imaginary_modes": false, "highest_frequency_cm-1": 530, "optical_frequencies_at_gamma_cm-1": [35, 38, 41, 42, 42, 42, 44, 47, 51, 53, 56, 57, 58, 60, 61, 62, 63, 69, 71, 73, 73, 77, 82, 90, 95, 96, 97, 98, 98, 100, 106, 108, 110, 117, 123, 123, 125, 125, 126, 127, 131, 133, 136, 137, 145, 187, 190, 190, 191, 195, 196, 197, 199, 200, 200, 201, 204, 205, 206, 208, 209, 228, 229, 233, 235, 427, 428, 428, 428, 488, 488, 490, 491, 492, 498, 502, 503, 508, 512, 518, 527], "highest_longitudinal_frequency_at_gamma_cm-1": 530, "frequencies_at_zone_boundary_cm-1": {"q = (1/2, 0, 0)": [21, 21, 28, 28, 39, 39, 42, 42, 44, 44, 46, 46, 51, 51, 58, 58, 61, 61, 63, 63, 67, 67, 73, 73, 80, 80, 95, 95, 96, 96, 100, 100, 104, 104, 106, 106, 120, 120, 124, 124, 126, 126, 129, 129, 137, 137, 148, 148, 188, 188, 191, 191, 196, 196, 198, 198, 200, 200, 202, 202, 206, 206, 210, 210, 229, 229, 234, 234, 427, 427, 428, 428, 488, 488, 492, 492, 495, 495, 504, 504, 511, 511, 528, 528], "q = (1/2, 0, 1/2)": [27, 27, 34, 34, 34, 34, 36, 36, 43, 43, 52, 52, 55, 55, 56, 56, 63, 63, 67, 67, 70, 70, 73, 73, 78, 78, 79, 79, 99, 99, 101, 101, 104, 104, 105, 105, 123, 123, 124, 124, 126, 126, 131, 131, 138, 138, 145, 145, 188, 188, 191, 191, 196, 196, 196, 196, 200, 200, 202, 202, 208, 208, 209, 209, 232, 232, 233, 233, 427, 427, 428, 428, 490, 490, 490, 490, 496, 496, 496, 496, 519, 519, 526, 526], "q = (0, 0, 1/2)": [29, 29, 31, 31, 39, 39, 41, 41, 43, 43, 50, 50, 54, 54, 59, 59, 60, 60, 63, 63, 63, 63, 74, 74, 77, 77, 85, 85, 99, 99, 99, 99, 105, 105, 111, 111, 120, 120, 124, 124, 126, 126, 130, 130, 137, 137, 146, 146, 188, 188, 191, 191, 195, 195, 198, 198, 199, 199, 203, 203, 207, 207, 209, 209, 231, 231, 234, 234, 427, 427, 428, 428, 489, 489, 490, 490, 493, 493, 501, 501, 519, 519, 525, 525], "q = (0, 1/2, 0)": [35, 35, 38, 38, 44, 44, 45, 45, 52, 52, 57, 57, 59, 59, 64, 64, 68, 68, 70, 70, 77, 77, 77, 77, 88, 88, 91, 91, 95, 95, 99, 99, 106, 106, 107, 107, 120, 120, 125, 125, 131, 131, 136, 136, 143, 143, 145, 145, 190, 190, 191, 191, 195, 195, 197, 197, 203, 203, 203, 203, 206, 206, 206, 206, 223, 223, 224, 224, 425, 425, 425, 425, 486, 486, 496, 496, 505, 505, 506, 506, 511, 511, 518, 518], "q = (0, 1/2, 1/2)": [36, 36, 39, 39, 47, 47, 47, 47, 48, 48, 52, 52, 59, 59, 66, 66, 66, 66, 72, 72, 78, 78, 82, 82, 85, 85, 87, 87, 98, 98, 100, 100, 105, 105, 107, 107, 121, 121, 124, 124, 130, 130, 136, 136, 142, 142, 144, 144, 190, 190, 192, 192, 195, 195, 197, 197, 202, 202, 204, 204, 205, 205, 206, 206, 223, 223, 224, 224, 425, 425, 425, 425, 487, 487, 494, 494, 501, 501, 504, 504, 515, 515, 520, 520], "q = (1/2, 1/2, 0)": [37, 37, 37, 37, 48, 48, 48, 48, 53, 53, 53, 53, 63, 63, 63, 63, 66, 66, 66, 66, 79, 79, 79, 79, 86, 86, 86, 86, 100, 100, 100, 100, 103, 103, 103, 103, 122, 122, 122, 122, 136, 136, 136, 136, 144, 144, 144, 144, 191, 191, 191, 191, 195, 195, 195, 195, 203, 203, 203, 203, 206, 206, 206, 206, 223, 223, 223, 223, 425, 425, 425, 425, 491, 491, 491, 491, 504, 504, 504, 504, 515, 515, 515, 515], "q = (1/2, 1/2, 1/2)": [38, 38, 38, 38, 46, 46, 46, 46, 49, 49, 49, 49, 63, 63, 63, 63, 69, 69, 69, 69, 80, 80, 80, 80, 88, 88, 88, 88, 100, 100, 100, 100, 104, 104, 104, 104, 122, 122, 122, 122, 134, 134, 134, 134, 143, 143, 143, 143, 190, 190, 190, 190, 196, 196, 196, 196, 204, 204, 204, 204, 205, 205, 205, 205, 224, 224, 224, 224, 425, 425, 425, 425, 491, 491, 491, 491, 501, 501, 501, 501, 518, 518, 518, 518]}, "dispersion_cm-1": {"(ζ, 0, 0)": {"ζ = 0": [0, 0, 0, 35, 38, 41, 42, 42, 44, 44, 47, 51, 53, 56, 57, 58, 60, 61, 62, 63, 69, 71, 73, 73, 77, 82, 95, 95, 97, 98, 98, 99, 100, 106, 108, 110, 117, 123, 123, 125, 125, 127, 127, 131, 133, 137, 145, 154, 187, 190, 190, 191, 195, 196, 199, 199, 200, 200, 201, 204, 205, 206, 208, 209, 228, 229, 234, 235, 427, 428, 428, 428, 488, 488, 490, 491, 492, 502, 503, 504, 508, 512, 527, 530], "ζ = 1/4*": [11, 14, 22, 29, 39, 41, 42, 42, 43, 44, 45, 51, 52, 56, 57, 59, 59, 61, 62, 64, 67, 70, 72, 73, 76, 81, 95, 95, 96, 97, 98, 101, 102, 105, 106, 109, 118, 123, 124, 125, 125, 127, 128, 130, 131, 142, 143, 153, 187, 189, 191, 191, 195, 196, 198, 199, 200, 200, 201, 204, 205, 206, 209, 209, 228, 229, 234, 235, 427, 428, 428, 428, 488, 488, 491, 491, 492, 499, 503, 504, 509, 512, 527, 530], "ζ = 1/2": [21, 21, 28, 28, 39, 39, 42, 42, 44, 44, 46, 46, 51, 51, 58, 58, 61, 61, 63, 63, 67, 67, 73, 73, 80, 80, 95, 95, 96, 96, 100, 100, 104, 104, 106, 106, 120, 120, 124, 124, 126, 126, 129, 129, 137, 137, 148, 148, 188, 188, 191, 191, 196, 196, 198, 198, 200, 200, 202, 202, 206, 206, 210, 210, 229, 229, 234, 234, 427, 427, 428, 428, 488, 488, 492, 492, 495, 495, 504, 504, 511, 511, 528, 528]}, "(0, ζ, 0)": {"ζ = 0": [0, 0, 0, 35, 38, 41, 42, 42, 42, 44, 47, 53, 56, 57, 58, 58, 60, 61, 63, 69, 71, 73, 73, 73, 77, 82, 90, 95, 95, 97, 98, 98, 100, 106, 108, 110, 117, 123, 125, 125, 126, 127, 131, 133, 136, 137, 138, 145, 187, 190, 191, 192, 195, 196, 197, 199, 200, 200, 201, 204, 205, 206, 208, 209, 228, 229, 233, 235, 427, 428, 428, 428, 488, 488, 490, 492, 498, 502, 503, 508, 512, 515, 518, 527], "ζ = 1/4*": [17, 22, 40, 40, 41, 42, 42, 49, 49, 50, 52, 54, 57, 57, 58, 61, 63, 66, 66, 68, 70, 75, 76, 79, 82, 87, 89, 93, 93, 96, 96, 102, 103, 105, 108, 110, 118, 121, 122, 130, 131, 131, 132, 134, 135, 137, 139, 142, 190, 190, 192, 192, 194, 196, 198, 198, 201, 201, 204, 204, 205, 205, 207, 208, 225, 226, 229, 230, 425, 426, 427, 427, 488, 488, 493, 497, 499, 502, 502, 507, 509, 517, 517, 521], "ζ = 1/2": [35, 35, 38, 38, 44, 44, 45, 45, 52, 52, 57, 57, 59, 59, 64, 64, 68, 68, 70, 70, 77, 77, 77, 77, 88, 88, 91, 91, 95, 95, 99, 99, 106, 106, 107, 107, 120, 120, 125, 125, 131, 131, 136, 136, 143, 143, 145, 145, 190, 190, 191, 191, 195, 195, 197, 197, 203, 203, 203, 203, 206, 206, 206, 206, 223, 223, 224, 224, 425, 425, 425, 425, 486, 486, 496, 496, 505, 505, 506, 506, 511, 511, 518, 518]}, "(0, 0, ζ)": {"ζ = 0": [0, 0, 0, 35, 38, 41, 42, 42, 43, 44, 47, 51, 53, 56, 57, 58, 61, 61, 62, 63, 69, 71, 73, 73, 77, 82, 90, 95, 95, 97, 98, 98, 100, 106, 110, 115, 117, 123, 123, 125, 125, 126, 127, 133, 133, 136, 145, 153, 187, 190, 190, 191, 195, 196, 197, 199, 200, 200, 201, 204, 205, 206, 208, 209, 228, 231, 233, 235, 427, 428, 428, 428, 488, 488, 490, 491, 492, 498, 503, 504, 512, 518, 526, 527], "ζ = 1/4*": [15, 17, 29, 37, 39, 39, 40, 40, 41, 43, 47, 52, 53, 55, 56, 56, 58, 62, 63, 64, 68, 72, 73, 74, 79, 80, 82, 90, 98, 98, 99, 99, 100, 107, 109, 114, 118, 123, 123, 124, 126, 127, 128, 132, 132, 140, 143, 151, 187, 190, 190, 191, 195, 195, 198, 199, 199, 200, 202, 204, 206, 208, 208, 209, 229, 232, 233, 235, 427, 427, 428, 428, 488, 489, 491, 491, 491, 496, 502, 502, 516, 519, 525, 526], "ζ = 1/2": [29, 29, 31, 31, 39, 39, 41, 41, 43, 43, 50, 50, 54, 54, 59, 59, 60, 60, 63, 63, 63, 63, 74, 74, 77, 77, 85, 85, 99, 99, 99, 99, 105, 105, 111, 111, 120, 120, 124, 124, 126, 126, 130, 130, 137, 137, 146, 146, 188, 188, 191, 191, 195, 195, 198, 198, 199, 199, 203, 203, 207, 207, 209, 209, 231, 231, 234, 234, 427, 427, 428, 428, 489, 489, 490, 490, 493, 493, 501, 501, 519, 519, 525, 525]}}, "density_of_states": {"bin_width_cm-1": 40, "percent_of_modes": [6, 23, 15, 14, 10, 14, 0, 0, 0, 0, 5, 0, 13, 1]}, "mean_frequency_cm-1": 189, "mean_frequency_by_element_cm-1": {"Cs": 57, "Ba": 81, "V": 322, "S": 216}, "debye_temperature_of_the_mean_frequency_K": 362, "widest_gap_cm-1": 190, "branch_groups": [{"branches": 48, "range_cm-1": [0, 154], "kinetic_energy_percent": {"S": 42, "Cs": 25, "Ba": 25}}, {"branches": 16, "range_cm-1": [187, 210], "kinetic_energy_percent": {"S": 90}}, {"branches": 4, "range_cm-1": [222, 235], "kinetic_energy_percent": {"S": 87, "V": 12}}, {"branches": 4, "range_cm-1": [425, 428], "kinetic_energy_percent": {"S": 100}}, {"branches": 12, "range_cm-1": [486, 530], "kinetic_energy_percent": {"V": 51, "S": 49}}], "zero_point_energy_meV_per_atom": 35.1, "vibrational_free_energy_meV_per_atom": {"50 K": 34, "100 K": 28, "200 K": 5, "298 K": -28, "600 K": -170, "1000 K": -418}, "vibrational_entropy_J_per_K_mol_atoms": {"50 K": 6.4, "100 K": 15.2, "200 K": 27.9, "298 K": 36.6, "600 K": 53.1, "1000 K": 65.6}, "isochoric_heat_capacity_J_per_K_mol_atoms": {"50 K": 9.6, "100 K": 15.7, "200 K": 20.6, "298 K": 22.6, "600 K": 24.3, "1000 K": 24.7}, "isochoric_specific_heat_at_298_K_J_per_g_K": 0.352, "mean_on_site_force_constant_N_per_m": {"Cs": 29, "Ba": 65, "V": 419, "S": 125}, "rms_displacement_along_one_axis_at_298_K_Å": {"Cs": 0.158, "Ba": 0.127, "V": 0.112, "S": 0.14}, "rms_displacement_along_one_axis_at_0_K_Å": {"Cs": 0.05, "Ba": 0.043, "V": 0.045, "S": 0.061}, "rms_displacement_by_axis_at_298_K_Å": {"Cs": {"a": 0.183, "b": 0.139, "c": 0.148}, "Ba": {"a": 0.123, "b": 0.139, "c": 0.117}, "V": {"a": 0.119, "b": 0.106, "c": 0.11}, "S": {"a": 0.145, "b": 0.138, "c": 0.136}}}, "ground_state": {"method": "r²SCAN+rVV10", "program": "dft", "energy_above_hull_meV_per_atom": 0, "magnetic_order": "none"}, "notes_on_the_results": {"notes": ["The zone's boundary is listed only where a wave doubles the cell. The softest mode there has 34% of its kinetic energy on Ba, 32% on Cs and 25% on S, and moves the atoms mostly along b."]}, "run_times": {"this_property": ["r²SCAN+rVV10 single point, 110 runs: from 12 s (28 atoms, 32 k-points) to 57 s (56 atoms, 16 k-points) on 16 vCPUs, summing to 62 min.", "r²SCAN DFPT permittivity and Born charges with their ground state (28 atoms, 24 k-points, further k-points of its own for the field's response): 52 s on 16 vCPUs (Intel Xeon).", "phonopy, phonon spectrum and thermal properties from given force constants (28 atoms): 4 s on 4 vCPUs (AMD EPYC).", "phonopy, phonon density of states from given force constants (28 atoms): 2 s on 4 vCPUs (AMD EPYC).", "phonopy, phonon dispersion from given force constants (28 atoms): 2 s on 4 vCPUs (AMD EPYC).", "Together these used 17 vCPU-hours."]}}